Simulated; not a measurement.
{"compound": "Co(C8H17N4)2", "formula": "C16H34CoN8", "g_per_mol": 397.4, "ligands_with_charges_guessed_from_their_bond_lengths": {"C8H17N4": "CN(C)N=CC=N[N-]C(C)(C)C, bound by 2 N"}, "crystal": "The start is a measured structure (at 100 K, Lakmal C. Kalutarage et al., 2013, doi:10.1021/ic302787z; COD 4333787). As it's used here, it's in P-1 and is made of molecules, with 2 C16H34CoN8 in a primitive cell.", "method": "Plane-wave PAW DFT in VASP 6.6.1, at 520 eV, without spin–orbit coupling. rev-vdW-DF2 relaxed the crystal, with its cell and in its starting symmetry unless a mode at Γ proved clearly unstable, and the free molecule. r²SCAN-D4, r²SCAN+rVV10 and, in all but the dearest crystals, PBE0-D4 are single points on those structures. The compound is taken to stay this crystal and to evaporate whole: melting, other crystal forms, the loss of a ligand and decomposition weren't calculated, so a value doesn't show that it can be sublimed. Each molecule is in a cube that keeps it over 9 Å from its images, with a dipole correction. The crystal's k-mesh is 2×2×1 for its energies, in a primitive cell of 8.9×9.0×14.3 Å, and repeats over at least 10.5 Å for its relaxation. PBE0's exact exchange is cut off at 7 Å in both phases. No larger or smaller molecule was tried in the vapour. Its vibrations weren't calculated, so it has no vapour pressure, and the crystal's stability is untested.", "known_errors": ["In a check against measurements, rev-vdW-DF2 met our marks for enthalpies and temperatures, but missed our mark for changes between like compounds. They're mostly halides, carbonyls, cyclopentadienyls and β-diketonates, with no amide or alkoxide. Some vibrations, single points and gases' shapes were redone after its first scores.", "On 69 measured crystals the enthalpy's mean error was 13% in rev-vdW-DF2, 13% in r²SCAN-D4, 19% in r²SCAN+rVV10 and 11% in PBE0-D4, with biases of +8%, +3%, +17% and +3%. Part of that is the measurements', as two of one compound differ by 13% on average, in the 39 that have several. In rev-vdW-DF2 the change between 92 like pairs was off by 14 kJ/mol (81% of its mean size), with the right sign in 40 of the 53 changes of 10 kJ/mol or more.", "On 29, the kelvins at which a measured pressure is reached were off by 8%, 12%, 8% and 12%, in that order of methods, and the pressures by a mean 1.0, 1.6, 1.0 and 1.7 powers of ten. For the 16 metal-organics, hypothetical packings included, log10 of the calculated pressure over the measured one averaged +1.2, +1.9, +0.1 and +2.4, and 9 M(acac)3's entropies of sublimation were 12 to 20% too high, which r²SCAN+rVV10's high enthalpies offset.", "Hypothetical packings were off by 24% in 25 enthalpies and 15% in 6 temperatures, in rev-vdW-DF2. The worst temperature, ZrBr4's, was off by -44%.", "A second DFT program, our DFT code, repeated 44 early crystals' static energies on the same structures. It differed by a mean 1.5% in r²SCAN+rVV10, but was always lower in rev-vdW-DF2: by 4 to 7% for compounds with carbon, and by up to 18% for halides.", "In small crystals, 680 eV (six tested) or finer grids (five) moved the static energies by 0.6% at most. Another 3 Å on the least vacuum and the mesh's least repeat (eleven) moved them by up to 0.3%, or 2% in SbI3. A larger cell for the vibrations moved six crystals' entropies by up to 1.6%, and their lowest optical modes by up to 7%, but in 39 whose first cell had forces of over 0.04 eV/Å it moved the entropy by up to 6%, and in 17 of those a low mode by 10 to 58%. ", "For a random 30 early molecules of over 35 atoms, a longer search of the gas's shapes, from another seed, gained at most 0.6 kJ/mol (0.3% of the static energy). "], "spin": {"net_unpaired_electrons": "3", "about": "The lowest that was found in r²SCAN, for the molecule in its starting shape. It's held in both phases, with the crystal's molecules parallel.", "others_in_kJ_per_mol_above_it": {"1": 59, "5": 203}}, "sublimation": [{"change": "Co(C8H17N4)2, crystal → Co(C8H17N4)2, gas", "static_energy_kJ_per_mol": {"rev-vdW-DF2": 136.1, "r²SCAN-D4": 123.9, "r²SCAN+rVV10": 144.7, "PBE0-D4": 116.1, "range": "28.6 kJ/mol, 22% of their mean size"}, "enthalpy_at_298_K_kJ_per_mol_guessed_as_2RT_less": {"rev-vdW-DF2": 131.2, "r²SCAN-D4": 118.9, "r²SCAN+rVV10": 139.8, "PBE0-D4": 111.1, "range": "28.7 kJ/mol, 23% of their mean size"}}], "parts_of_the_first_static_energy_kJ_per_mol": {"parting_the_rigid_molecules_in_rev-vdW-DF2": 140.5, "their_relaxing_in_the_gas_in_rev-vdW-DF2": -4.4, "the_D4_term_of_r²SCAN-D4": 82.0, "the_D4_term_of_PBE0-D4": 128.7}, "in_rev-vdW-DF2": {"mean_bonds_Å": {"measured": {"Co–N": 1.967}, "relaxed_crystal": {"Co–N": 1.942}, "gas": {"Co–N": 1.936}}, "crystal": {"density_g_per_cm3": 1.316, "short_contacts_between_molecules_Å": {"H···H": 2.11, "C···H": 2.75, "C···C": 3.34}, "space_group": "P-1", "hall_symbol": "-P 1", "cell_Å_and_degrees": [8.853, 8.951, 14.271, 99.17, 90.28, 115.626], "fractional_sites": "Co 0.4632 0.1492 0.2628; N 0.7145 0.0592 0.1801; N 0.4127 0.4397 0.3411; N 0.1635 0.8975 0.1377; N 0.2933 0.9349 0.4108; N 0.3395 0.9720 0.1528; N 0.3533 0.0929 0.3779; N 0.6798 0.1483 0.2511; N 0.4635 0.3670 0.2698; C 0.5987 0.9531 0.1112; C 0.3502 0.3665 0.4158; C 0.4244 0.9067 0.0981; C 0.3204 0.2064 0.4339; C 0.0826 0.7559 0.0597; C 0.0993 0.0232 0.1431; C 0.3927 0.8468 0.3754; C 0.1140 0.8334 0.3795; C 0.7820 0.3531 0.4005; C 0.8865 0.1334 0.3626; C 0.9741 0.3703 0.2695; C 0.3815 0.5032 0.1539; C 0.6698 0.6475 0.2418; C 0.5914 0.3892 0.1170; C 0.8312 0.2513 0.3207; C 0.5267 0.4775 0.1959; H 0.6472 0.8884 0.0568; H 0.3177 0.4449 0.4707; H 0.3579 0.8077 0.0368; H 0.2632 0.1721 0.5003; H 0.1132 0.6520 0.0693; H 0.9461 0.7118 0.0626; H 0.1165 0.7886 0.9882; H 0.1587 0.1199 0.2071; H 0.1258 0.0862 0.0798; H 0.9626 0.9634 0.1482; H 0.3894 0.8238 0.2965; H 0.3425 0.7243 0.3990; H 0.5238 0.9212 0.4054; H 0.0420 0.9021 0.4081; H 0.0697 0.7160 0.4083; H 0.0917 0.8031 0.3007; H 0.7419 0.4397 0.3731; H 0.8909 0.4285 0.4530; H 0.6790 0.2696 0.4377; H 0.7887 0.0554 0.4047; H 0.0025 0.2080 0.4100; H 0.9113 0.0509 0.3055; H 0.0031 0.2978 0.2086; H 0.9390 0.4612 0.2430; H 0.0889 0.4412 0.3184; H 0.2808 0.3819 0.1180; H 0.4277 0.5878 0.1016; H 0.3283 0.5599 0.2104; H 0.6262 0.7098 0.3008; H 0.7146 0.7314 0.1889; H 0.7764 0.6299 0.2695; H 0.6968 0.3695 0.1442; H 0.6349 0.4669 0.0611; H 0.4908 0.2654 0.0845"}, "gas": {"Co(C8H17N4)2": {"search": "The learned potential OrbMol-v2 relaxed 32 shaken starts, with any groups turned, and no other isomer tried. DFT relaxed the shape that it has in the crystal's start, and the potential's lowest. They ended within 0.3 kJ/mol.", "ligand_atoms_at_bonding_distance": "Co has 4 N", "dipole_D_in_r²SCAN": 3.97, "structure_Å": "Co 0.049 -0.036 -0.095; N 1.910 -0.461 2.037; N -2.761 -0.052 -0.679; N 1.289 2.321 -1.386; N 1.015 -1.402 -2.632; N 1.285 1.472 -0.268; N -0.062 -0.958 -1.790; N 0.905 -0.955 1.360; N -1.824 0.384 0.115; C 2.484 0.697 1.715; C -2.494 -0.793 -1.762; C 2.242 1.591 0.644; C -1.260 -1.210 -2.299; C 2.192 3.457 -1.373; C -0.058 2.654 -1.829; C 2.225 -1.595 -1.841; C 1.248 -0.438 -3.717; C -0.664 -2.823 1.041; C 1.654 -3.264 1.894; C -0.017 -2.090 3.356; C -3.195 2.382 0.661; C -3.318 0.314 2.085; C -1.242 1.729 2.093; C 0.472 -2.286 1.913; C -2.398 1.206 1.240; H 3.306 0.974 2.379; H -3.386 -1.095 -2.313; H 2.941 2.430 0.584; H -1.293 -1.789 -3.232; H 3.240 3.124 -1.327; H 2.050 4.002 -2.315; H 2.001 4.157 -0.530; H -0.664 1.741 -1.891; H -0.563 3.366 -1.144; H 0.006 3.106 -2.829; H 2.603 -0.652 -1.392; H 3.000 -2.008 -2.502; H 2.028 -2.313 -1.035; H 0.328 -0.304 -4.301; H 2.022 -0.849 -4.380; H 1.582 0.547 -3.328; H -1.515 -2.125 1.012; H -1.022 -3.780 1.452; H -0.328 -3.000 0.008; H 2.008 -3.433 0.865; H 1.347 -4.236 2.313; H 2.488 -2.867 2.488; H 0.791 -1.677 3.976; H -0.871 -1.396 3.387; H -0.340 -3.052 3.783; H -2.547 3.030 0.051; H -3.618 2.990 1.476; H -4.015 2.014 0.029; H -4.135 -0.081 1.466; H -3.748 0.892 2.918; H -2.758 -0.535 2.507; H -0.627 0.906 2.489; H -1.642 2.299 2.946; H -0.587 2.397 1.512"}}}, "run_times": ["r²SCAN single point on a molecule, to choose its spin, in VASP, 3 runs (59 atoms): 126 to 256 s each on 16 vCPUs (AMD EPYC, Intel Xeon).", "rev-vdW-DF2 relaxation of a crystal and its cell in VASP (118 atoms): 2,929 s on 16 vCPUs (Intel Xeon).", "single points on a crystal, up to r²SCAN+rVV10, in VASP (118 atoms): 741 s on 16 vCPUs (AMD EPYC).", "single points on a crystal, up to PBE0, in VASP (118 atoms): 3,945 s on 16 vCPUs (AMD EPYC).", "rev-vdW-DF2 single point on a molecule in its crystal's shape, in VASP (59 atoms): 591 s on 16 vCPUs (AMD EPYC).", "a search of a molecule's shapes, with the learned potential OrbMol-v2 (59 atoms): 196 s on 8 vCPUs (AMD EPYC).", "rev-vdW-DF2 relaxation of a molecule in VASP, 2 runs (59 atoms): 1,569 to 2,502 s each on 16 vCPUs (AMD EPYC, Intel Xeon).", "single points on a molecule, up to r²SCAN+rVV10, in VASP (59 atoms): 1,428 s on 16 vCPUs (AMD EPYC).", "single points on a molecule, up to PBE0, in VASP (59 atoms): 1,268 s on 16 vCPUs (AMD EPYC)."]}